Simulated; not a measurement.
{"formula": "BiInTeS2", "space_group": "P2_1/m", "property": "refractive index and optical absorption", "method": {"name": "r²SCAN+rVV10 by independent particles, moved to HSE06's gap, without excitons, local fields, phonons or spin–orbit coupling", "program": "dft", "known_error": "In our tests on 54 crystals with direct gaps over 1.2 eV, it missed the refractive index measured below the gap by 3% on average, while Abbe numbers were about a quarter too high, and absorption near the edge was often only half the measured."}, "notes": ["Local fields would lower the index and the absorption most for light polarised perpendicular to its layers. In our tests on four layered semiconductors, that index less the one within the layers was 0.2 to 0.6 too high, so a large birefringence may be half the real one, and a small one many times too small or of the wrong sign. If p, d or f levels of Bi and Te form a band edge, spin–orbit coupling mixes them, which can brighten a weak or forbidden transition, though not one that parity forbids.", "The onsets share the error of HSE06's gap. In our tests on 56 compounds of Tl, Pb or Bi, HSE06 without spin–orbit coupling missed the measured gap by 0.5 eV on average, and was usually too wide.", "Coordinates of k are in the reciprocal axes of the conventional cell.", "The remaining notes are on the crystal's structure and ground state.", "With spin–orbit coupling a gap in r²SCAN+rVV10 is usually too narrow, so it needn't be nearer the real one than the gap without."], "caution": "Some of these results are doubtful; see the notes after them.", "structure": {"cell": {"a": 6.748, "b": 5.321, "c": 7.947, "beta": 96.66}, "sites": [["Bi", "2e", 0.2416, 0.25, 0.4084], ["In", "2e", 0.1172, 0.25, 0.8619], ["Te", "2e", 0.4946, 0.25, 0.7628], ["S", "2e", 0.9015, 0.25, 0.5711], ["S", "2e", 0.9453, 0.25, 0.1215]], "relaxed_in": "r²SCAN+rVV10", "starting_structure": "a calculated one from the Alexandria database"}, "values": {"refractive_index_at_long_wavelengths": 3.35, "electronic_permittivity": 11.2, "refractive_index_at_589_nm": 4.41, "refractive_index_at_589_nm_by_polarisation": {"at 28° from c": 4.02, "along b": 4.29, "at 22° from a": 4.87}, "birefringence_at_long_wavelengths": 0.276, "birefringence_at_589_nm": 0.847, "abbe_number": null, "onset_of_direct_absorption_at_1_per_μm_eV": 2.01, "onset_above_band_gap_eV": 0.4, "onset_of_direct_absorption_at_10_per_μm_eV": 2.23, "direct_absorption_at_589_nm_per_μm": 3.5, "efficiency_of_an_ideal_solar_cell_0.5_μm_thick_by_direct_absorption_percent": 17.7}, "ground_state": {"method": "r²SCAN+rVV10", "program": "dft", "energy_above_hull_meV_per_atom": 110, "magnetic_order": "none"}, "notes_on_the_results": {"notes": ["Every transition is moved up by 0.35 eV, which makes the least direct gap 1.88 eV, as in HSE06. The band gap in HSE06 is 1.61 eV, and without phonons nothing is absorbed between the two.", "The transition across r²SCAN+rVV10's least direct gap, at a point near k = (0.27, 0, 0.13), is weak: its Kane energy 2|p|²/m is 0.18 eV, as a mean over polarisations. The first transition at that point whose mean Kane energy is 1 eV or more lies 0.35 eV higher.", "The polarisations' onsets lie close together: their spread, from where one reaches 1 per μm to where all do, is 0.07 eV.", "Up to 9 eV, the mean ε₂, smoothed by 0.1 eV, has a peak of 23 at 3.2 eV.", "Light of 589 nm lies above the direct gap, so the index there is the real part of a complex one, which we haven't tested and which can change fast with the wavelength. The mean index rises by 0.6654 from 656 to 486 nm, for an Abbe number of 5.1, which doesn't count, since the crystal absorbs at or near those wavelengths.", "Sunlight (AM1.5G) offers 25.1 mA/cm² above the band gap of 1.61 eV, of which a film 500 nm thick on a mirror, with no reflection at its front, absorbs 14.8 by direct transitions. With only the radiative loss of a perfect absorber with that gap, a film's efficiency would be 17.7%.", "Spin–orbit coupling, which is left out, narrows the least direct gap by 0.33 eV, and may move the onsets by as much. The absorption at 589 nm could then be much stronger. A solar cell's efficiency could be far from this one.", "The remaining notes are on the crystal's structure and ground state.", "Spin–orbit coupling narrows the gap in r²SCAN+rVV10 little, if at all. In our tests on such compounds of Pb, Bi or Po, that gap was typically 20 to 30% narrower than HSE06's, which may itself be too wide."]}, "run_times": {"this_property": ["HSE06 single point with band energies (10 atoms, 75 k-points, bands at 12 k-points): 32 s on 16 vCPUs (AMD EPYC).", "r²SCAN+rVV10 single point with independent-particle optics (10 atoms, 60 k-points, 30-point k-mesh for the optics, 107 bands, k·p interpolation between the k-points): 49 s on 4 vCPUs (AMD EPYC).", "r²SCAN+rVV10 single point with independent-particle optics (10 atoms, 60 k-points, 1 k-point for the optics, 19 empty bands): 31 s on 4 vCPUs (AMD EPYC).", "Together these used 14 vCPU-minutes."]}}